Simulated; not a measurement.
{"formula": "VRe2O9", "space_group": "Cmc2_1", "property": "relaxed structure and formation energy", "method": {"name": "r²SCAN+U+rVV10 (U = 1 eV on V)", "program": "our DFT code", "known_error": "On oxides and halides with a U in our tests, it missed measured formation enthalpies by 0.03 eV per atom and volumes by 2% on average. Its competing phases and elements may have used any of our builds. Put on one zero, their energies agreed within 0.13 meV per atom in nine of ten, but about one magnetic run in fifty ended in another state."}, "notes": ["The values with spin–orbit coupling rest on a further run, with no atom moved and the spins started along c. All the others leave it out. In our tests on six compounds, our DFT code and VASP differed by 0.01 eV per atom on average in the coupling's effect on the formation energy.", "The hull is built from a list of measured and predicted phases of these elements, in the same method. Most of those were relaxed by a learned potential and then loosely by DFT, which in a few left the potential's cell as it was.", "The energies of the metals with a U, and of O₂, F₂ and Cl₂, each have a shift that is fitted to measured formation enthalpies.", "A label such as Re1 counts that element's sites, in the structure's order.", "The formation energy is relative to V's fitted energy, hcp Re and O₂'s fitted energy.", "Our list of phases has no other structure of this formula, so none was compared.", "Its gap is called direct or indirect in the zone of the magnetic cell, which is twice as large as the crystal's primitive cell and folds its bands.", "In our tests on six oxides and oxyhalides of Ti or V with one d electron, the gap in r²SCAN with a U was 0.1 to 0.7 eV too narrow in three, but about 0.8 too wide in the three whose measured gaps are only 0.1 to 0.2 eV.", "r²SCAN+U+rVV10 can choose the wrong magnetic order, or give one to a crystal that really has none.", "A U can give moments to a compound with one d electron that really has none, as it does the metal SrVO₃, and VO₂, whose ions really pair."], "caution": "Some of these results are doubtful; see the notes after them.", "values": {"formation_energy_eV_per_atom": -1.903, "energy_above_hull_meV_per_atom": 0, "band_gap_eV": 2.09, "gap_is_direct": true, "least_direct_gap_eV": 2.09, "density_g_per_cm3": 5.27, "volume_Å3_per_atom": 14.89, "magnetic_order": "antiferromagnetic", "kind_of_order_is_decided_in_this_method": true, "net_moment_μB_per_formula_unit": 0.0, "formation_energy_with_spin_orbit_eV_per_atom": -1.891, "band_gap_with_spin_orbit_eV": 2.04, "dimensions_of_bonding": 2, "is_polar": true, "nearest_neighbours_Å": {"V–O": 1.57, "Re–O": 1.7}, "neighbours": {"V": "6 O (1 at 1.57, 4 at 1.99 to 2.00 and 1 at 2.25 Å) [VO₆ octahedron, uneven bonds, angles 80 to 100°]", "Re1 and Re2": "4 O at 1.70 to 1.75 Å [ReO₄ tetrahedron, angles 106 to 113°]", "O1": "1 V at 1.57 Å", "O2, O4 and O5": "1 Re at 1.70 to 1.71 Å", "O3": "1 Re at 1.72 Å and 1 V at 2.25 Å (Re–O–V 169°)", "O6 and O7": "1 Re at 1.74 to 1.75 Å and 1 V at 1.99 to 2.00 Å (Re–O–V 149 to 167°)"}, "shortest_distances_of_other_pairs_Å": {"V–Re": 3.6}, "lowest_mixture_of_other_formulas": [{"formula": "Re2O7", "space_group": "P2_12_12_1", "share_of_atoms": 0.375, "formation_energy_eV_per_atom": -1.688, "structure_is_from": "the Materials Project"}, {"formula": "ReO3", "space_group": "Im-3", "share_of_atoms": 0.333, "formation_energy_eV_per_atom": -1.816, "structure_is_from": "the Materials Project"}, {"formula": "V2O5", "space_group": "P4/n", "share_of_atoms": 0.292, "formation_energy_eV_per_atom": -2.272, "structure_is_from": "our own calculations"}], "energy_above_that_mixture_meV_per_atom": -2}, "measured": ["Measured at 293 K: a = 5.711 Å, b = 14.699 Å and c = 8.823 Å (Bastide et al., Solid State Sciences, 2000; COD 6000052). The relaxed volume is 3.5% smaller. In the measured cell, the relaxed fractional coordinates put every atom within 0.09 Å of its measured place.", "Measured: volume 15.43 Å³/atom (293 K, diffraction)."], "structure": {"cell": {"a": 5.675, "b": 14.418, "c": 8.733}, "sites": [["V", "4a", 0, 0.1153, 0], ["Re", "4a", 0, 0.2265, 0.4144], ["Re", "4a", 0, 0.4728, 0.0937], ["O", "4a", 0, 0.0623, 0.8434], ["O", "4a", 0, 0.1312, 0.5286], ["O", "4a", 0, 0.1901, 0.2268], ["O", "4a", 0, 0.3939, 0.2402], ["O", "4a", 0, 0.4158, 0.9227], ["O", "8b", 0.2491, 0.4563, 0.6063], ["O", "8b", 0.2446, 0.2119, 0.9583]], "relaxed_in": "r²SCAN+U+rVV10 (U = 1 eV on V)", "before_relaxation": {"source": "a measured one from the Crystallography Open Database", "space_group": "Cmc2_1", "cell": {"a": 5.711, "b": 14.699, "c": 8.823}, "sites": [["V", "4a", 0, 0.1178, 0], ["Re", "4a", 0, 0.2261, 0.4127], ["Re", "4a", 0, 0.4772, 0.0921], ["O", "4a", 0, 0.0664, 0.8436], ["O", "4a", 0, 0.1316, 0.5237], ["O", "4a", 0, 0.1919, 0.2287], ["O", "4a", 0, 0.3982, 0.2317], ["O", "4a", 0, 0.4198, 0.9247], ["O", "8b", 0.2471, 0.4535, 0.6043], ["O", "8b", 0.2496, 0.2122, 0.9558]]}}, "notes_on_the_results": {"notes": ["DFT reaches this structure both by itself and after a learned potential has taken the relaxation's first steps. No distortion of lower symmetry was looked for, except any that an order of spins or orbitals brings, so the crystal may be unstable against one.", "Through its 6 O, V shares corners with 5 Re. Through its 4 O, Re1 shares corners with 3 V. Through its 4 O, Re2 shares corners with 2 V.", "The strongest bonds, judged by their lengths, form layers, and the shortest contact between those is O–O at 2.84 Å.", "The V₂O₅ in the mixture lies 12 meV per atom below a measured form, which is in space group Pmmn (COD 2020756).", "The relaxed crystal is itself among the listed phases, one from the Materials Project, and the Materials Project or the COD lists a sample in its space group.", "Occupations of the d shells' natural orbitals, out of 1 for each spin, with U = 1 eV on V: V, majority 0.94, 0.39, 0.32 × 2, 0.20 and minority 0.34, 0.24 × 2, 0.19, 0.07.", "The electrons with a U may settle in several states, and this is the lowest that a search found in this cell."]}, "run_times": {"relaxation_and_ground_state": ["The learned potential PET-OMat, first guess at the structure, which DFT may not use (24 atoms): 11 s on 4 vCPUs (AMD EPYC).", "Our DFT code, r²SCAN+U+rVV10 single point, 6 runs (24 atoms, 24 k-points): from 17 s (light settings) to 42 s (spin-polarised) on 4 vCPUs (AMD EPYC), summing to 3.3 min.", "Our DFT code, r²SCAN+U+rVV10 single point, 11 runs (spin-polarised, light settings): from 13 s (24 atoms, 24 k-points) to 41 s (48 atoms, 18 k-points) on 16 vCPUs (AMD EPYC), summing to 4.8 min.", "Our DFT code, r²SCAN+U+rVV10 search for the lowest filling of the orbitals, 2 runs (24 atoms, 6 k-points, spin-polarised, light settings): 34 to 36 s each on 4 vCPUs (AMD EPYC).", "Our DFT code, r²SCAN+U+rVV10 search for the lowest filling of the orbitals (48 atoms, 4 k-points, spin-polarised, light settings): 35 s on 16 vCPUs (AMD EPYC).", "Our DFT code, r²SCAN+U+rVV10 relaxation, 8 runs: from 19 s (24 atoms, 24 k-points, 8 steps) to 3.8 min (48 atoms, 72 k-points, spin-polarised, 5 steps) on 16 vCPUs (AMD EPYC), summing to 7.4 min.", "Our DFT code, r²SCAN+U+rVV10 single point with band energies, 3 runs (48 atoms, spin-polarised): from 51 s (12 k-points, bands at 12 k-points) to 7.2 min (72 k-points, bands at 63 k-points) on 16 vCPUs (AMD EPYC), summing to 11 min.", "Our DFT code, r²SCAN+U+rVV10+SOC single point with band energies (48 atoms, 12 k-points, bands at 12 k-points): 11 min on 16 vCPUs (AMD EPYC).", "Together these used 9.6 vCPU-hours."]}}